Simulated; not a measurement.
{"material": "amorphous Ga₀.₉B₀.₁O₁.₅ on GaN", "family": "amorphous insulators on GaN and silicon carbide", "design": {"channel": "GaN", "host": "Ga", "guest": "B", "share": 0.1, "nitrogen": 0}, "what": "one periodic stack of amorphous Ga₀.₉B₀.₁O₁.₅ and GaN(0001), with two interfaces", "formula": "Ga167B5H18N120O87", "method": "Quenched from the melt with the learned potential PET-MAD, and partly relaxed in r²SCAN with the channel's inner planes held. The barriers use this stack's line-up, HSE06 edges for the channel, and dielectric-dependent PBE0 edges for the vibrating glass. The channel is two mirrored halves, whose backs are capped with hydrogen and face each other across a gap.", "check_against_measurements": {"summary": "Barriers for holes were compared with 18 photoemission values from three groups, mostly of simple oxides on GaN. A change of insulator within one group's values was 0.63 eV off, against 1.03 eV for predicting no change, but among the metal oxides alone it was hardly better than predicting no change. Barriers for electrons failed the same check (1.6 eV off, no better than no change), and oxynitrides, the interface's own dipole and the other properties are unchecked.", "properties": {"barrier for holes": {"bar": "missed, with an error in a change of 0.63 eV, where 0.5 was allowed and predicting no change gives 1.03", "least_change_taken_as_resolved": "0.65 eV"}}, "failed": {"barrier for electrons": "an error in a change of 1.63 eV, against a bar of 0.50 and 1.60 for predicting no change"}}, "known_limit": "Against 12 measured cases on GaN and SiC, ten of this method's conduction edges were within about 0.8 eV, as often high as low. MgO's was about 3 eV too low, and that of an oxide of Al and Ti 1.5 eV too high. So a change in the barrier for electrons between insulators was no better than predicting none.", "caveats": ["By our own rule, a cell is partly crystallised if its cations' strongest Bragg peak is over half a perfect crystal's. Glassy ones have 0.15 to 0.4 of it, and some lie between.", "The hybrid's gaps of these glasses can miss those of real films by about 2 eV either way. Silica's is 9.9 eV against a measured 8.9 (Afanas'ev and Stesmans, 2000), and MgO's barriers on GaN are 2.3 eV for holes and 0.1 for electrons, against a measured 1.2 and 2.8 (Supardan and colleagues, 2019)."], "against_photoemission": "This very pair wasn't compared. In the check's Ga₂O₃ on GaN, the insulator's conduction edge over the channel's valence edge is 0.38 eV below one group's measured value, and the barrier for holes is within 0.1 eV of one group's measured value. This design may miss by another amount.", "quench_ps": 14.1, "partly_crystallised": false, "strongest_bragg_peak_of_the_cations": 0.189, "barriers_ev": {"electrons": 0.523, "holes": 1.451}, "r2scan_gap_at_one_k_point_ev": 2.299, "largest_force_left_ev_angstrom": 0.064, "structure_from_learned_potential": {"lattice_angstrom": [[9.567, 5.524, 0.0], [-9.567, 5.524, 0.0], [0.0, 0.0, 47.644]], "sites_fractional": [["Ga", 0.9986, 0.506, 0.588], ["Ga", 0.1614, 0.8359, 0.5886], ["Ga", 0.9935, 0.9988, 0.5877], ["Ga", 0.1629, 0.3324, 0.5877], ["Ga", 0.3245, 0.669, 0.5907], ["Ga", 0.3311, 0.1699, 0.588], ["Ga", 0.4951, 0.5006, 0.5887], ["Ga", 0.6607, 0.8312, 0.5891], ["Ga", 0.5001, 0.0032, 0.5907], ["Ga", 0.6589, 0.3323, 0.5899], ["Ga", 0.8297, 0.6702, 0.5879], ["Ga", 0.8303, 0.168, 0.5882], ["N", 0.1634, 0.6708, 0.5748], ["N", 0.3328, 0.0014, 0.5766], ["N", 0.161, 0.1649, 0.5745], ["N", 0.3282, 0.5036, 0.5763], ["N", 0.4947, 0.8333, 0.5765], ["N", 0.4966, 0.3359, 0.5746], ["N", 0.6614, 0.6674, 0.5748], ["N", 0.8264, 0.999, 0.5756], ["N", 0.6641, 0.1681, 0.5756], ["N", 0.8281, 0.5003, 0.5764], ["N", 0.9965, 0.8352, 0.5743], ["N", 0.9962, 0.3363, 0.5751], ["Ga", 0.1669, 0.6673, 0.5343], ["Ga", 0.3338, 0.0001, 0.535], ["Ga", 0.1661, 0.1663, 0.5341], ["Ga", 0.333, 0.5011, 0.5349], ["Ga", 0.4991, 0.8333, 0.5352], ["Ga", 0.5, 0.3339, 0.5343], ["Ga", 0.6658, 0.6668, 0.5343], ["Ga", 0.8322, 0.9996, 0.5344], ["Ga", 0.6659, 0.1667, 0.5348], ["Ga", 0.8322, 0.4996, 0.5349], ["Ga", 0.9998, 0.8336, 0.534], ["Ga", 0.9995, 0.3337, 0.5343], ["N", 0.0, 0.5, 0.521], ["N", 0.1667, 0.8333, 0.521], ["N", 0.0, 0.0, 0.521], ["N", 0.1667, 0.3333, 0.521], ["N", 0.3333, 0.6667, 0.521], ["N", 0.3333, 0.1667, 0.521], ["N", 0.5, 0.5, 0.521], ["N", 0.6667, 0.8333, 0.521], ["N", 0.5, 0.0, 0.521], ["N", 0.6667, 0.3333, 0.521], ["N", 0.8333, 0.6667, 0.521], ["N", 0.8333, 0.1667, 0.521], ["Ga", 0.0, 0.5, 0.4799], ["Ga", 0.1667, 0.8333, 0.4799], ["Ga", 0.0, 0.0, 0.4799], ["Ga", 0.1667, 0.3333, 0.4799], ["Ga", 0.3333, 0.6667, 0.4799], ["Ga", 0.3333, 0.1667, 0.4799], ["Ga", 0.5, 0.5, 0.4799], ["Ga", 0.6667, 0.8333, 0.4799], ["Ga", 0.5, 0.0, 0.4799], ["Ga", 0.6667, 0.3333, 0.4799], ["Ga", 0.8333, 0.6667, 0.4799], ["Ga", 0.8333, 0.1667, 0.4799], ["N", 0.1667, 0.6667, 0.4664], ["N", 0.3333, 1.0, 0.4664], ["N", 0.1667, 0.1667, 0.4664], ["N", 0.3333, 0.5, 0.4664], ["N", 0.5, 0.8333, 0.4664], ["N", 0.5, 0.3333, 0.4664], ["N", 0.6667, 0.6667, 0.4664], ["N", 0.8333, 1.0, 0.4664], ["N", 0.6667, 0.1667, 0.4664], ["N", 0.8333, 0.5, 0.4664], ["N", 0.0, 0.8333, 0.4664], ["N", 1.0, 0.3333, 0.4664], ["Ga", 0.1667, 0.6667, 0.4254], ["Ga", 0.3333, 1.0, 0.4254], ["Ga", 0.1667, 0.1667, 0.4254], ["Ga", 0.3333, 0.5, 0.4254], ["Ga", 0.5, 0.8333, 0.4254], ["Ga", 0.5, 0.3333, 0.4254], ["Ga", 0.6667, 0.6667, 0.4254], ["Ga", 0.8333, 1.0, 0.4254], ["Ga", 0.6667, 0.1667, 0.4254], ["Ga", 0.8333, 0.5, 0.4254], ["Ga", 0.0, 0.8333, 0.4254], ["Ga", 1.0, 0.3333, 0.4254], ["N", 0.0, 0.5, 0.4119], ["N", 0.1667, 0.8333, 0.4119], ["N", 0.0, 0.0, 0.4119], ["N", 0.1667, 0.3333, 0.4119], ["N", 0.3333, 0.6667, 0.4119], ["N", 0.3333, 0.1667, 0.4119], ["N", 0.5, 0.5, 0.4119], ["N", 0.6667, 0.8333, 0.4119], ["N", 0.5, 0.0, 0.4119], ["N", 0.6667, 0.3333, 0.4119], ["N", 0.8333, 0.6667, 0.4119], ["N", 0.8333, 0.1667, 0.4119], ["Ga", 0.0, 0.5, 0.3708], ["Ga", 0.1667, 0.8333, 0.3708], ["Ga", 0.0, 0.0, 0.3708], ["Ga", 0.1667, 0.3333, 0.3708], ["Ga", 0.3333, 0.6667, 0.3708], ["Ga", 0.3333, 0.1667, 0.3708], ["Ga", 0.5, 0.5, 0.3708], ["Ga", 0.6667, 0.8333, 0.3708], ["Ga", 0.5, 0.0, 0.3708], ["Ga", 0.6667, 0.3333, 0.3708], ["Ga", 0.8333, 0.6667, 0.3708], ["Ga", 0.8333, 0.1667, 0.3708], ["N", 0.1667, 0.6667, 0.3574], ["N", 0.3333, 1.0, 0.3574], ["N", 0.1667, 0.1667, 0.3574], ["N", 0.3333, 0.5, 0.3574], ["N", 0.5, 0.8333, 0.3574], ["N", 0.5, 0.3333, 0.3574], ["N", 0.6667, 0.6667, 0.3574], ["N", 0.8333, 1.0, 0.3574], ["N", 0.6667, 0.1667, 0.3574], ["N", 0.8333, 0.5, 0.3574], ["N", 0.0, 0.8333, 0.3574], ["N", 1.0, 0.3333, 0.3574], ["H", 0.3333, 1.0, 0.336], ["H", 0.1667, 0.1667, 0.336], ["H", 0.3333, 0.5, 0.336], ["H", 0.5, 0.8333, 0.336], ["H", 0.6667, 0.6667, 0.336], ["H", 0.6667, 0.1667, 0.336], ["H", 0.8333, 0.5, 0.336], ["H", 0.0, 0.8333, 0.336], ["H", 1.0, 0.3333, 0.336], ["Ga", 0.0012, 0.4962, 0.0002], ["Ga", 0.1736, 0.8315, 0.9966], ["Ga", 0.0045, 0.0024, 0.0011], ["Ga", 0.1636, 0.3301, 0.0017], ["Ga", 0.3393, 0.665, 0.9974], ["Ga", 0.3326, 0.1659, 0.0031], ["Ga", 0.5092, 0.5032, 0.0], ["Ga", 0.683, 0.835, 0.9989], ["Ga", 0.5025, 0.0005, 0.9996], ["Ga", 0.6666, 0.3292, 0.0027], ["Ga", 0.8373, 0.6653, 0.0016], ["Ga", 0.8313, 0.1625, 0.0009], ["N", 0.1712, 0.6629, 0.012], ["N", 0.3345, 0.9978, 0.0137], ["N", 0.1675, 0.1666, 0.0149], ["N", 0.3364, 0.4984, 0.012], ["N", 0.5088, 0.833, 0.0107], ["N", 0.5018, 0.3346, 0.0143], ["N", 0.6727, 0.6682, 0.0146], ["N", 0.8382, 0.9999, 0.0146], ["N", 0.6651, 0.1628, 0.0146], ["N", 0.8358, 0.497, 0.0142], ["N", 0.0072, 0.8337, 0.0122], ["N", 0.9992, 0.3317, 0.0145], ["Ga", 0.1676, 0.6665, 0.0535], ["Ga", 0.333, 0.9986, 0.0543], ["Ga", 0.1663, 0.1665, 0.0554], ["Ga", 0.334, 0.5005, 0.0538], ["Ga", 0.5015, 0.8333, 0.0532], ["Ga", 0.5004, 0.3342, 0.055], ["Ga", 0.6675, 0.6674, 0.0549], ["Ga", 0.8336, 0.9997, 0.0548], ["Ga", 0.6662, 0.1655, 0.055], ["Ga", 0.8341, 0.4997, 0.0549], ["Ga", 0.002, 0.8336, 0.0538], ["Ga", 0.9995, 0.3333, 0.0548], ["N", 0.0, 0.5, 0.0679], ["N", 0.1667, 0.8333, 0.0679], ["N", 0.0, 0.0, 0.0679], ["N", 0.1667, 0.3333, 0.0679], ["N", 0.3333, 0.6667, 0.0679], ["N", 0.3333, 0.1667, 0.0679], ["N", 0.5, 0.5, 0.0679], ["N", 0.6667, 0.8333, 0.0679], ["N", 0.5, 0.0, 0.0679], ["N", 0.6667, 0.3333, 0.0679], ["N", 0.8333, 0.6667, 0.0679], ["N", 0.8333, 0.1667, 0.0679], ["Ga", 0.0, 0.5, 0.109], ["Ga", 0.1667, 0.8333, 0.109], ["Ga", 0.0, 0.0, 0.109], ["Ga", 0.1667, 0.3333, 0.109], ["Ga", 0.3333, 0.6667, 0.109], ["Ga", 0.3333, 0.1667, 0.109], ["Ga", 0.5, 0.5, 0.109], ["Ga", 0.6667, 0.8333, 0.109], ["Ga", 0.5, 0.0, 0.109], ["Ga", 0.6667, 0.3333, 0.109], ["Ga", 0.8333, 0.6667, 0.109], ["Ga", 0.8333, 0.1667, 0.109], ["N", 0.1667, 0.6667, 0.1225], ["N", 0.3333, 1.0, 0.1225], ["N", 0.1667, 0.1667, 0.1225], ["N", 0.3333, 0.5, 0.1225], ["N", 0.5, 0.8333, 0.1225], ["N", 0.5, 0.3333, 0.1225], ["N", 0.6667, 0.6667, 0.1225], ["N", 0.8333, 1.0, 0.1225], ["N", 0.6667, 0.1667, 0.1225], ["N", 0.8333, 0.5, 0.1225], ["N", 0.0, 0.8333, 0.1225], ["N", 1.0, 0.3333, 0.1225], ["Ga", 0.1667, 0.6667, 0.1635], ["Ga", 0.3333, 1.0, 0.1635], ["Ga", 0.1667, 0.1667, 0.1635], ["Ga", 0.3333, 0.5, 0.1635], ["Ga", 0.5, 0.8333, 0.1635], ["Ga", 0.5, 0.3333, 0.1635], ["Ga", 0.6667, 0.6667, 0.1635], ["Ga", 0.8333, 1.0, 0.1635], ["Ga", 0.6667, 0.1667, 0.1635], ["Ga", 0.8333, 0.5, 0.1635], ["Ga", 0.0, 0.8333, 0.1635], ["Ga", 1.0, 0.3333, 0.1635], ["N", 0.0, 0.5, 0.177], ["N", 0.1667, 0.8333, 0.177], ["N", 0.0, 0.0, 0.177], ["N", 0.1667, 0.3333, 0.177], ["N", 0.3333, 0.6667, 0.177], ["N", 0.3333, 0.1667, 0.177], ["N", 0.5, 0.5, 0.177], ["N", 0.6667, 0.8333, 0.177], ["N", 0.5, 0.0, 0.177], ["N", 0.6667, 0.3333, 0.177], ["N", 0.8333, 0.6667, 0.177], ["N", 0.8333, 0.1667, 0.177], ["Ga", 0.0, 0.5, 0.218], ["Ga", 0.1667, 0.8333, 0.218], ["Ga", 0.0, 0.0, 0.218], ["Ga", 0.1667, 0.3333, 0.218], ["Ga", 0.3333, 0.6667, 0.218], ["Ga", 0.3333, 0.1667, 0.218], ["Ga", 0.5, 0.5, 0.218], ["Ga", 0.6667, 0.8333, 0.218], ["Ga", 0.5, 0.0, 0.218], ["Ga", 0.6667, 0.3333, 0.218], ["Ga", 0.8333, 0.6667, 0.218], ["Ga", 0.8333, 0.1667, 0.218], ["N", 0.1667, 0.6667, 0.2315], ["N", 0.3333, 1.0, 0.2315], ["N", 0.1667, 0.1667, 0.2315], ["N", 0.3333, 0.5, 0.2315], ["N", 0.5, 0.8333, 0.2315], ["N", 0.5, 0.3333, 0.2315], ["N", 0.6667, 0.6667, 0.2315], ["N", 0.8333, 1.0, 0.2315], ["N", 0.6667, 0.1667, 0.2315], ["N", 0.8333, 0.5, 0.2315], ["N", 0.0, 0.8333, 0.2315], ["N", 1.0, 0.3333, 0.2315], ["H", 0.3333, 1.0, 0.2529], ["H", 0.1667, 0.1667, 0.2529], ["H", 0.3333, 0.5, 0.2529], ["H", 0.5, 0.8333, 0.2529], ["H", 0.6667, 0.6667, 0.2529], ["H", 0.6667, 0.1667, 0.2529], ["H", 0.8333, 0.5, 0.2529], ["H", 0.0, 0.8333, 0.2529], ["H", 1.0, 0.3333, 0.2529], ["O", 0.6367, 0.4996, 0.6682], ["Ga", 0.4876, 0.1737, 0.9483], ["O", 0.8139, 0.8308, 0.6708], ["O", 0.1526, 0.1397, 0.906], ["O", 0.744, 0.6123, 0.8633], ["Ga", 0.9645, 0.2894, 0.9472], ["Ga", 0.5627, 0.7876, 0.7549], ["O", 0.2981, 0.3021, 0.6695], ["Ga", 0.841, 0.0117, 0.6524], ["O", 0.0542, 0.4013, 0.6762], ["O", 0.6601, 0.1912, 0.8111], ["Ga", 0.7214, 0.6625, 0.9376], ["Ga", 0.6622, 0.6547, 0.6457], ["Ga", 0.7081, 0.039, 0.7098], ["O", 0.6802, 0.2076, 0.7591], ["O", 0.9652, 0.455, 0.9609], ["O", 0.4772, 0.0749, 0.8622], ["Ga", 0.7984, 0.5221, 0.6849], ["Ga", 0.9016, 0.3388, 0.7006], ["Ga", 0.49, 0.832, 0.6456], ["O", 0.4228, 0.8434, 0.9083], ["Ga", 0.4785, 0.3332, 0.6492], ["Ga", 0.9805, 0.8271, 0.6493], ["O", 0.2819, 0.1065, 0.7133], ["O", 0.4899, 0.653, 0.8556], ["O", 0.1959, 0.4195, 0.8712], ["O", 0.6534, 0.3204, 0.9633], ["O", 0.2782, 0.732, 0.8562], ["O", 0.026, 0.5124, 0.6269], ["O", 0.9699, 0.6686, 0.6695], ["O", 0.5797, 0.6387, 0.9122], ["Ga", 0.9888, 0.6556, 0.795], ["O", 0.1384, 0.9893, 0.6695], ["O", 0.5014, 0.7749, 0.6801], ["Ga", 0.1078, 0.7192, 0.864], ["O", 0.9553, 0.2829, 0.9102], ["O", 0.7245, 0.7525, 0.767], ["Ga", 0.2666, 0.3197, 0.8895], ["O", 0.3311, 0.1811, 0.9644], ["Ga", 0.1591, 0.1609, 0.6447], ["Ga", 0.5712, 0.7952, 0.8236], ["Ga", 0.5672, 0.5699, 0.8759], ["Ga", 0.2364, 0.7952, 0.7539], ["O", 0.7733, 0.3328, 0.675], ["O", 0.3652, 0.6768, 0.9575], ["O", 0.9316, 0.6236, 0.7574], ["O", 0.1269, 0.8207, 0.6267], ["B", 0.3872, 0.218, 0.7283], ["O", 0.3942, 0.7865, 0.7408], ["O", 0.7407, 0.7814, 0.8173], ["Ga", 0.1021, 0.0832, 0.7023], ["Ga", 0.6362, 0.5584, 0.7505], ["O", 0.9352, 0.8117, 0.7908], ["O", 0.4824, 0.0117, 0.9608], ["Ga", 0.0392, 0.9444, 0.8948], ["O", 0.4143, 0.3516, 0.7301], ["O", 0.2938, 0.5346, 0.7068], ["O", 0.8951, 0.8579, 0.9233], ["O", 0.5463, 0.5485, 0.9626], ["Ga", 0.4276, 0.5696, 0.9384], ["O", 0.3211, 0.1901, 0.6256], ["O", 0.0115, 0.1314, 0.6728], ["O", 0.3143, 0.703, 0.6293], ["Ga", 0.1398, 0.6891, 0.649], ["O", 0.1286, 0.8458, 0.8898], ["O", 0.172, 0.6879, 0.7869], ["Ga", 0.8004, 0.8059, 0.7105], ["Ga", 0.321, 0.4459, 0.7378], ["O", 0.1941, 0.8141, 0.9593], ["O", 0.3961, 0.6527, 0.809], ["O", 0.6483, 0.8208, 0.6292], ["O", 0.013, 0.0167, 0.9614], ["Ga", 0.9487, 0.3434, 0.8155], ["O", 0.3123, 0.3929, 0.925], ["O", 0.5945, 0.9409, 0.8478], ["Ga", 0.1988, 0.3711, 0.6868], ["O", 0.8438, 0.1763, 0.6277], ["O", 0.5608, 0.0604, 0.72], ["O", 0.1356, 0.4653, 0.8215], ["O", 0.9035, 0.2195, 0.7858], ["O", 0.9455, 0.9376, 0.8633], ["O", 0.1807, 0.4191, 0.7633], ["O", 0.5283, 0.0028, 0.6296], ["Ga", 0.349, 0.8372, 0.9418], ["O", 0.7168, 0.0571, 0.6717], ["O", 0.4855, 0.595, 0.7516], ["Ga", 0.7126, 0.0975, 0.7854], ["Ga", 0.8749, 0.7818, 0.8436], ["Ga", 0.8168, 0.471, 0.9484], ["B", 0.9858, 0.596, 0.7345], ["Ga", 0.8055, 0.4976, 0.8795], ["O", 0.8335, 0.6335, 0.9636], ["O", 0.4725, 0.162, 0.6702], ["O", 0.9977, 0.7154, 0.8335], ["O", 0.6104, 0.9079, 0.7867], ["O", 0.6837, 0.3173, 0.8689], ["O", 0.5048, 0.5053, 0.6271], ["O", 0.7636, 0.5195, 0.9159], ["Ga", 0.7035, 0.3487, 0.7868], ["Ga", 0.436, 0.8925, 0.8723], ["O", 0.7364, 0.6207, 0.7171], ["O", 0.1233, 0.6645, 0.7272], ["O", 0.2096, 0.9358, 0.7625], ["O", 0.1416, 0.258, 0.7203], ["O", 0.9808, 0.9251, 0.7232], ["Ga", 0.9988, 0.3425, 0.6397], ["Ga", 0.2035, 0.2069, 0.9434], ["O", 0.6318, 0.4561, 0.78], ["O", 0.6188, 0.2995, 0.6272], ["O", 0.8166, 0.1467, 0.9635], ["O", 0.8903, 0.4856, 0.717], ["Ga", 0.3506, 0.7249, 0.7027], ["B", 0.5698, 0.1509, 0.7398], ["Ga", 0.4989, 0.2343, 0.8802], ["O", 0.4335, 0.1827, 0.9143], ["O", 0.8255, 0.7012, 0.6255], ["Ga", 0.2305, 0.5594, 0.7891], ["O", 0.8797, 0.4582, 0.8032], ["O", 0.2758, 0.8186, 0.6789], ["O", 0.7639, 0.8359, 0.9624], ["B", 0.8942, 0.9131, 0.949], ["O", 0.9861, 0.5292, 0.8754], ["O", 0.4784, 0.195, 0.7435], ["Ga", 0.0232, 0.2269, 0.754], ["Ga", 0.2981, 0.5766, 0.8457], ["Ga", 0.6352, 0.1737, 0.6532], ["O", 0.985, 0.9968, 0.6272], ["Ga", 0.0521, 0.9438, 0.7612], ["Ga", 0.3099, 0.0073, 0.681], ["O", 0.6937, 0.8818, 0.7255], ["B", 0.7977, 0.7822, 0.7908], ["Ga", 0.6678, 0.1511, 0.8487], ["O", 0.0466, 0.0959, 0.7711], ["O", 0.1365, 0.3083, 0.626], ["Ga", 0.0037, 0.3655, 0.8773], ["O", 0.8765, 0.2507, 0.8492], ["O", 0.4398, 0.3689, 0.8725], ["O", 0.8746, 0.1965, 0.7245], ["O", 0.1263, 0.2988, 0.9635]]}, "structure_after_r2scan": {"lattice_angstrom": [[9.567, 5.524, 0.0], [-9.567, 5.524, 0.0], [0.0, 0.0, 47.644]], "sites_fractional": [["Ga", 0.001, 0.5068, 0.5879], ["Ga", 0.1628, 0.837, 0.5887], ["Ga", 0.994, 0.0001, 0.5891], ["Ga", 0.1627, 0.3315, 0.588], ["Ga", 0.3262, 0.6694, 0.5905], ["Ga", 0.3322, 0.1686, 0.5874], ["Ga", 0.4958, 0.4981, 0.5878], ["Ga", 0.66, 0.8277, 0.5901], ["Ga", 0.5026, 0.0028, 0.5901], ["Ga", 0.6609, 0.3335, 0.5886], ["Ga", 0.8326, 0.6713, 0.5881], ["Ga", 0.8292, 0.1726, 0.5887], ["N", 0.1657, 0.6723, 0.5748], ["N", 0.3343, 0.0005, 0.5763], ["N", 0.1611, 0.1644, 0.5749], ["N", 0.3287, 0.5028, 0.5765], ["N", 0.4966, 0.8323, 0.5764], ["N", 0.497, 0.3342, 0.5738], ["N", 0.6635, 0.6668, 0.5749], ["N", 0.8262, 0.0003, 0.5772], ["N", 0.6635, 0.1682, 0.5748], ["N", 0.8312, 0.5022, 0.5762], ["N", 0.998, 0.8378, 0.5747], ["N", 0.998, 0.337, 0.575], ["Ga", 0.1672, 0.6676, 0.5343], ["Ga", 0.334, 0.9998, 0.5349], ["Ga", 0.1658, 0.1661, 0.5342], ["Ga", 0.3327, 0.5009, 0.5349], ["Ga", 0.4995, 0.8332, 0.5352], ["Ga", 0.5, 0.3336, 0.5338], ["Ga", 0.6663, 0.667, 0.5343], ["Ga", 0.8321, 0.9998, 0.5352], ["Ga", 0.6659, 0.1666, 0.5344], ["Ga", 0.8329, 0.5001, 0.5347], ["Ga", 0.0001, 0.8342, 0.5342], ["Ga", 0.9997, 0.3338, 0.5343], ["N", 0.0, 0.5, 0.521], ["N", 0.1667, 0.8333, 0.521], ["N", 0.0, 0.0, 0.521], ["N", 0.1667, 0.3333, 0.521], ["N", 0.3333, 0.6667, 0.521], ["N", 0.3333, 0.1667, 0.521], ["N", 0.5, 0.5, 0.521], ["N", 0.6667, 0.8333, 0.521], ["N", 0.5, 0.0, 0.521], ["N", 0.6667, 0.3333, 0.521], ["N", 0.8333, 0.6667, 0.521], ["N", 0.8333, 0.1667, 0.521], ["Ga", 0.0, 0.5, 0.4799], ["Ga", 0.1667, 0.8333, 0.4799], ["Ga", 0.0, 0.0, 0.4799], ["Ga", 0.1667, 0.3333, 0.4799], ["Ga", 0.3333, 0.6667, 0.4799], ["Ga", 0.3333, 0.1667, 0.4799], ["Ga", 0.5, 0.5, 0.4799], ["Ga", 0.6667, 0.8333, 0.4799], ["Ga", 0.5, 0.0, 0.4799], ["Ga", 0.6667, 0.3333, 0.4799], ["Ga", 0.8333, 0.6667, 0.4799], ["Ga", 0.8333, 0.1667, 0.4799], ["N", 0.1667, 0.6667, 0.4664], ["N", 0.3333, 1.0, 0.4664], ["N", 0.1667, 0.1667, 0.4664], ["N", 0.3333, 0.5, 0.4664], ["N", 0.5, 0.8333, 0.4664], ["N", 0.5, 0.3333, 0.4664], ["N", 0.6667, 0.6667, 0.4664], ["N", 0.8333, 1.0, 0.4664], ["N", 0.6667, 0.1667, 0.4664], ["N", 0.8333, 0.5, 0.4664], ["N", 0.0, 0.8333, 0.4664], ["N", 1.0, 0.3333, 0.4664], ["Ga", 0.1667, 0.6667, 0.4254], ["Ga", 0.3333, 1.0, 0.4254], ["Ga", 0.1667, 0.1667, 0.4254], ["Ga", 0.3333, 0.5, 0.4254], ["Ga", 0.5, 0.8333, 0.4254], ["Ga", 0.5, 0.3333, 0.4254], ["Ga", 0.6667, 0.6667, 0.4254], ["Ga", 0.8333, 1.0, 0.4254], ["Ga", 0.6667, 0.1667, 0.4254], ["Ga", 0.8333, 0.5, 0.4254], ["Ga", 0.0, 0.8333, 0.4254], ["Ga", 1.0, 0.3333, 0.4254], ["N", 0.0, 0.5, 0.4119], ["N", 0.1667, 0.8333, 0.4119], ["N", 0.0, 0.0, 0.4119], ["N", 0.1667, 0.3333, 0.4119], ["N", 0.3333, 0.6667, 0.4119], ["N", 0.3333, 0.1667, 0.4119], ["N", 0.5, 0.5, 0.4119], ["N", 0.6667, 0.8333, 0.4119], ["N", 0.5, 0.0, 0.4119], ["N", 0.6667, 0.3333, 0.4119], ["N", 0.8333, 0.6667, 0.4119], ["N", 0.8333, 0.1667, 0.4119], ["Ga", 0.0, 0.5, 0.3708], ["Ga", 0.1667, 0.8333, 0.3708], ["Ga", 0.0, 0.0, 0.3708], ["Ga", 0.1667, 0.3333, 0.3708], ["Ga", 0.3333, 0.6667, 0.3708], ["Ga", 0.3333, 0.1667, 0.3708], ["Ga", 0.5, 0.5, 0.3708], ["Ga", 0.6667, 0.8333, 0.3708], ["Ga", 0.5, 0.0, 0.3708], ["Ga", 0.6667, 0.3333, 0.3708], ["Ga", 0.8333, 0.6667, 0.3708], ["Ga", 0.8333, 0.1667, 0.3708], ["N", 0.1667, 0.6667, 0.3574], ["N", 0.3333, 1.0, 0.3574], ["N", 0.1667, 0.1667, 0.3574], ["N", 0.3333, 0.5, 0.3574], ["N", 0.5, 0.8333, 0.3574], ["N", 0.5, 0.3333, 0.3574], ["N", 0.6667, 0.6667, 0.3574], ["N", 0.8333, 1.0, 0.3574], ["N", 0.6667, 0.1667, 0.3574], ["N", 0.8333, 0.5, 0.3574], ["N", 0.0, 0.8333, 0.3574], ["N", 1.0, 0.3333, 0.3574], ["H", 0.3333, 1.0, 0.336], ["H", 0.1667, 0.1667, 0.336], ["H", 0.3333, 0.5, 0.336], ["H", 0.5, 0.8333, 0.336], ["H", 0.6667, 0.6667, 0.336], ["H", 0.6667, 0.1667, 0.336], ["H", 0.8333, 0.5, 0.336], ["H", 0.0, 0.8333, 0.336], ["H", 1.0, 0.3333, 0.336], ["Ga", 0.0011, 0.4961, 0.0002], ["Ga", 0.1743, 0.8314, 0.9965], ["Ga", 0.0044, 0.0019, 0.0009], ["Ga", 0.1637, 0.3298, 0.0015], ["Ga", 0.3391, 0.6646, 0.9971], ["Ga", 0.3328, 0.166, 0.0027], ["Ga", 0.5091, 0.5035, 0.9999], ["Ga", 0.6828, 0.835, 0.9988], ["Ga", 0.5027, 0.0006, 0.9994], ["Ga", 0.6667, 0.3293, 0.0023], ["Ga", 0.8373, 0.665, 0.0015], ["Ga", 0.8316, 0.1624, 0.0007], ["N", 0.1714, 0.6628, 0.012], ["N", 0.3349, 0.9982, 0.0136], ["N", 0.1676, 0.1663, 0.0147], ["N", 0.3364, 0.4983, 0.0119], ["N", 0.5085, 0.8329, 0.0106], ["N", 0.502, 0.3347, 0.0141], ["N", 0.6731, 0.6684, 0.0145], ["N", 0.8385, 0.9997, 0.0144], ["N", 0.6657, 0.1632, 0.0145], ["N", 0.8357, 0.4968, 0.0141], ["N", 0.0075, 0.8336, 0.0121], ["N", 0.9996, 0.3316, 0.0144], ["Ga", 0.1676, 0.6664, 0.0534], ["Ga", 0.3331, 0.9988, 0.0542], ["Ga", 0.1663, 0.1665, 0.0552], ["Ga", 0.3339, 0.5005, 0.0538], ["Ga", 0.5015, 0.8333, 0.0532], ["Ga", 0.5004, 0.3341, 0.0549], ["Ga", 0.6676, 0.6674, 0.0548], ["Ga", 0.8336, 0.9997, 0.0547], ["Ga", 0.6662, 0.1656, 0.0549], ["Ga", 0.834, 0.4996, 0.0549], ["Ga", 0.0021, 0.8337, 0.0537], ["Ga", 0.9995, 0.3333, 0.0548], ["N", 0.0, 0.5, 0.0679], ["N", 0.1667, 0.8333, 0.0679], ["N", 0.0, 0.0, 0.0679], ["N", 0.1667, 0.3333, 0.0679], ["N", 0.3333, 0.6667, 0.0679], ["N", 0.3333, 0.1667, 0.0679], ["N", 0.5, 0.5, 0.0679], ["N", 0.6667, 0.8333, 0.0679], ["N", 0.5, 0.0, 0.0679], ["N", 0.6667, 0.3333, 0.0679], ["N", 0.8333, 0.6667, 0.0679], ["N", 0.8333, 0.1667, 0.0679], ["Ga", 0.0, 0.5, 0.109], ["Ga", 0.1667, 0.8333, 0.109], ["Ga", 0.0, 0.0, 0.109], ["Ga", 0.1667, 0.3333, 0.109], ["Ga", 0.3333, 0.6667, 0.109], ["Ga", 0.3333, 0.1667, 0.109], ["Ga", 0.5, 0.5, 0.109], ["Ga", 0.6667, 0.8333, 0.109], ["Ga", 0.5, 0.0, 0.109], ["Ga", 0.6667, 0.3333, 0.109], ["Ga", 0.8333, 0.6667, 0.109], ["Ga", 0.8333, 0.1667, 0.109], ["N", 0.1667, 0.6667, 0.1225], ["N", 0.3333, 1.0, 0.1225], ["N", 0.1667, 0.1667, 0.1225], ["N", 0.3333, 0.5, 0.1225], ["N", 0.5, 0.8333, 0.1225], ["N", 0.5, 0.3333, 0.1225], ["N", 0.6667, 0.6667, 0.1225], ["N", 0.8333, 1.0, 0.1225], ["N", 0.6667, 0.1667, 0.1225], ["N", 0.8333, 0.5, 0.1225], ["N", 0.0, 0.8333, 0.1225], ["N", 1.0, 0.3333, 0.1225], ["Ga", 0.1667, 0.6667, 0.1635], ["Ga", 0.3333, 1.0, 0.1635], ["Ga", 0.1667, 0.1667, 0.1635], ["Ga", 0.3333, 0.5, 0.1635], ["Ga", 0.5, 0.8333, 0.1635], ["Ga", 0.5, 0.3333, 0.1635], ["Ga", 0.6667, 0.6667, 0.1635], ["Ga", 0.8333, 1.0, 0.1635], ["Ga", 0.6667, 0.1667, 0.1635], ["Ga", 0.8333, 0.5, 0.1635], ["Ga", 0.0, 0.8333, 0.1635], ["Ga", 1.0, 0.3333, 0.1635], ["N", 0.0, 0.5, 0.177], ["N", 0.1667, 0.8333, 0.177], ["N", 0.0, 0.0, 0.177], ["N", 0.1667, 0.3333, 0.177], ["N", 0.3333, 0.6667, 0.177], ["N", 0.3333, 0.1667, 0.177], ["N", 0.5, 0.5, 0.177], ["N", 0.6667, 0.8333, 0.177], ["N", 0.5, 0.0, 0.177], ["N", 0.6667, 0.3333, 0.177], ["N", 0.8333, 0.6667, 0.177], ["N", 0.8333, 0.1667, 0.177], ["Ga", 0.0, 0.5, 0.218], ["Ga", 0.1667, 0.8333, 0.218], ["Ga", 0.0, 0.0, 0.218], ["Ga", 0.1667, 0.3333, 0.218], ["Ga", 0.3333, 0.6667, 0.218], ["Ga", 0.3333, 0.1667, 0.218], ["Ga", 0.5, 0.5, 0.218], ["Ga", 0.6667, 0.8333, 0.218], ["Ga", 0.5, 0.0, 0.218], ["Ga", 0.6667, 0.3333, 0.218], ["Ga", 0.8333, 0.6667, 0.218], ["Ga", 0.8333, 0.1667, 0.218], ["N", 0.1667, 0.6667, 0.2315], ["N", 0.3333, 1.0, 0.2315], ["N", 0.1667, 0.1667, 0.2315], ["N", 0.3333, 0.5, 0.2315], ["N", 0.5, 0.8333, 0.2315], ["N", 0.5, 0.3333, 0.2315], ["N", 0.6667, 0.6667, 0.2315], ["N", 0.8333, 1.0, 0.2315], ["N", 0.6667, 0.1667, 0.2315], ["N", 0.8333, 0.5, 0.2315], ["N", 0.0, 0.8333, 0.2315], ["N", 1.0, 0.3333, 0.2315], ["H", 0.3333, 1.0, 0.2529], ["H", 0.1667, 0.1667, 0.2529], ["H", 0.3333, 0.5, 0.2529], ["H", 0.5, 0.8333, 0.2529], ["H", 0.6667, 0.6667, 0.2529], ["H", 0.6667, 0.1667, 0.2529], ["H", 0.8333, 0.5, 0.2529], ["H", 0.0, 0.8333, 0.2529], ["H", 1.0, 0.3333, 0.2529], ["O", 0.646, 0.498, 0.6681], ["Ga", 0.487, 0.1731, 0.9477], ["O", 0.8409, 0.8384, 0.6746], ["O", 0.1505, 0.1373, 0.9055], ["O", 0.7454, 0.609, 0.8629], ["Ga", 0.9653, 0.2908, 0.9469], ["Ga", 0.578, 0.7853, 0.7553], ["O", 0.3166, 0.311, 0.6684], ["Ga", 0.8736, 0.0101, 0.6596], ["O", 0.0647, 0.4046, 0.6764], ["O", 0.6685, 0.19, 0.8101], ["Ga", 0.7211, 0.6628, 0.9375], ["Ga", 0.6622, 0.639, 0.6438], ["Ga", 0.6424, 0.9615, 0.7009], ["O", 0.6737, 0.1951, 0.7582], ["O", 0.9646, 0.4549, 0.9611], ["O", 0.4817, 0.0731, 0.8613], ["Ga", 0.8081, 0.5215, 0.686], ["Ga", 0.9122, 0.3342, 0.7021], ["Ga", 0.4939, 0.8307, 0.6446], ["O", 0.4236, 0.8434, 0.9079], ["Ga", 0.4882, 0.3282, 0.6482], ["Ga", 0.9886, 0.8265, 0.6511], ["O", 0.3225, 0.1289, 0.7124], ["O", 0.495, 0.6529, 0.8558], ["O", 0.199, 0.4195, 0.8713], ["O", 0.6527, 0.3199, 0.9629], ["O", 0.2813, 0.7313, 0.856], ["O", 0.0381, 0.522, 0.6265], ["O", 0.978, 0.668, 0.6697], ["O", 0.5797, 0.6364, 0.912], ["Ga", 0.9986, 0.6554, 0.7942], ["O", 0.1555, 0.9959, 0.6709], ["O", 0.5008, 0.806, 0.6826], ["Ga", 0.1107, 0.7183, 0.8636], ["O", 0.9511, 0.2872, 0.9101], ["O", 0.7434, 0.7586, 0.7646], ["Ga", 0.2686, 0.317, 0.889], ["O", 0.3304, 0.1799, 0.9638], ["Ga", 0.1729, 0.1658, 0.6453], ["Ga", 0.5792, 0.7941, 0.8232], ["Ga", 0.5695, 0.5668, 0.8757], ["Ga", 0.2599, 0.8087, 0.7564], ["O", 0.7855, 0.3342, 0.6763], ["O", 0.3655, 0.6756, 0.9572], ["O", 0.9621, 0.6428, 0.7558], ["O", 0.1321, 0.8252, 0.6269], ["B", 0.4373, 0.251, 0.7219], ["O", 0.4101, 0.791, 0.7417], ["O", 0.747, 0.7753, 0.8154], ["Ga", 0.1331, 0.0937, 0.7047], ["Ga", 0.6231, 0.5314, 0.7467], ["O", 0.9514, 0.8226, 0.7903], ["O", 0.4837, 0.012, 0.9606], ["Ga", 0.0369, 0.942, 0.8942], ["O", 0.4452, 0.3746, 0.7293], ["O", 0.3131, 0.5434, 0.7045], ["O", 0.8949, 0.8566, 0.9231], ["O", 0.5454, 0.5488, 0.9625], ["Ga", 0.4271, 0.5675, 0.9379], ["O", 0.3255, 0.1854, 0.6251], ["O", 0.0409, 0.1451, 0.6756], ["O", 0.3193, 0.7038, 0.6295], ["Ga", 0.1457, 0.6922, 0.6487], ["O", 0.1277, 0.8447, 0.8891], ["O", 0.1856, 0.696, 0.788], ["Ga", 0.8245, 0.808, 0.7154], ["Ga", 0.3275, 0.4506, 0.7368], ["O", 0.1971, 0.8144, 0.9593], ["O", 0.403, 0.6538, 0.8093], ["O", 0.6307, 0.7903, 0.6299], ["O", 0.0132, 0.0161, 0.9612], ["Ga", 0.9557, 0.3398, 0.8149], ["O", 0.313, 0.3902, 0.9245], ["O", 0.6007, 0.9394, 0.8475], ["Ga", 0.2097, 0.373, 0.6857], ["O", 0.8332, 0.2147, 0.6269], ["O", 0.5636, 0.0518, 0.7173], ["O", 0.1422, 0.4654, 0.821], ["O", 0.9094, 0.2091, 0.7868], ["O", 0.9419, 0.9311, 0.8627], ["O", 0.1884, 0.4304, 0.7621], ["O", 0.544, 0.0035, 0.6284], ["Ga", 0.3517, 0.8373, 0.9415], ["O", 0.7435, 0.0574, 0.6703], ["O", 0.4921, 0.5932, 0.7528], ["Ga", 0.7188, 0.0937, 0.7839], ["Ga", 0.8756, 0.776, 0.8426], ["Ga", 0.8165, 0.4705, 0.9479], ["B", 0.0116, 0.6065, 0.7335], ["Ga", 0.8079, 0.4955, 0.8792], ["O", 0.8315, 0.6314, 0.9635], ["O", 0.49, 0.1613, 0.667], ["O", 0.9983, 0.7095, 0.8327], ["O", 0.6201, 0.9046, 0.7869], ["O", 0.6871, 0.3156, 0.8683], ["O", 0.509, 0.4917, 0.6258], ["O", 0.7642, 0.5186, 0.9155], ["Ga", 0.7116, 0.3447, 0.7855], ["Ga", 0.4409, 0.8917, 0.8717], ["O", 0.7499, 0.6173, 0.7171], ["O", 0.1537, 0.6787, 0.7274], ["O", 0.2396, 0.9549, 0.7628], ["O", 0.1739, 0.2728, 0.7203], ["O", 0.0072, 0.936, 0.7257], ["Ga", 0.0026, 0.352, 0.6403], ["Ga", 0.2019, 0.2049, 0.9429], ["O", 0.644, 0.4549, 0.7783], ["O", 0.6301, 0.3086, 0.6261], ["O", 0.819, 0.147, 0.9634], ["O", 0.9191, 0.4966, 0.7164], ["Ga", 0.3302, 0.7199, 0.705], ["B", 0.6006, 0.165, 0.7331], ["Ga", 0.5024, 0.2317, 0.8795], ["O", 0.4347, 0.1785, 0.9134], ["O", 0.8325, 0.7064, 0.6259], ["Ga", 0.2396, 0.5632, 0.7892], ["O", 0.8915, 0.4559, 0.8003], ["O", 0.2755, 0.819, 0.6783], ["O", 0.764, 0.8356, 0.9621], ["B", 0.8942, 0.9126, 0.9487], ["O", 0.9891, 0.5298, 0.8752], ["O", 0.5657, 0.2629, 0.7258], ["Ga", 0.036, 0.2354, 0.7543], ["Ga", 0.3035, 0.5766, 0.8455], ["Ga", 0.6636, 0.1875, 0.6496], ["O", 0.9908, 0.0012, 0.6292], ["Ga", 0.0803, 0.9621, 0.7636], ["Ga", 0.3288, 0.0131, 0.6795], ["O", 0.7027, 0.8758, 0.7248], ["B", 0.8112, 0.7855, 0.789], ["Ga", 0.6731, 0.1497, 0.8478], ["O", 0.0922, 0.1252, 0.7707], ["O", 0.1293, 0.3011, 0.6262], ["Ga", 0.0075, 0.3672, 0.8771], ["O", 0.8818, 0.2524, 0.849], ["O", 0.4423, 0.3664, 0.8724], ["O", 0.9028, 0.2141, 0.728], ["O", 0.1269, 0.299, 0.9632]]}, "definitions": "The barrier for holes is the channel's valence edge less the insulator's, and that for electrons is the insulator's conduction edge less the channel's. By our own rule, the glass's valence edge passes over one filled level for every 20 anions, which in oxides usually puts it 0.2 to 0.7 eV under the highest, and with nitrogen can put it further. Its conduction edge passes over up to as many empty levels that are spread over fewer than ten atoms.", "run_times": ["r²SCAN and HSE06 on the channel's crystal (4 atoms): 11 s on 16 vCPUs (Intel Xeon).", "melt, quench and vibrations of the glass with PET-MAD, 6 runs (125 atoms): 2,130 to 3,550 s each on 4 vCPUs (AMD EPYC).", "r²SCAN relaxation of the glass in the DFT code, 6 runs (125 atoms): 171 to 814 s each on 16 vCPUs (AMD EPYC, Intel Xeon).", "levels of the glass in the DFT code, once with HSE06 and twice with dielectric-dependent PBE0, 6 runs (125 atoms): 427 to 790 s each on 16 vCPUs (AMD EPYC, Intel Xeon).", "melt and quench of the insulator on the channel with PET-MAD, 10 runs (307 atoms): 1,586 to 2,294 s each on 16 vCPUs (AMD EPYC).", "r²SCAN relaxation of the stack in the DFT code, 10 runs (397 atoms): 339 to 1,345 s each on 16 vCPUs (Intel Xeon)."]}